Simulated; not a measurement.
{"formula": "Ca2MgAsN", "space_group": "P4/mmm", "property": "electric field gradients and quadrupole couplings", "method": {"name": "r²SCAN", "program": "dft", "known_error": "These runs use's own PAW data, which differ from the ground state's."}, "notes": ["The gradients are for atoms at rest. Vzz is the tensor's principal value of largest size. A coupling is the size of eQVzz/h, for the isotope's tabulated quadrupole moment Q (Stone, IAEA, INDC(NDS)-0833, 2021)."], "caution": "Some of these results are doubtful; see the notes after them.", "structure": {"cell": {"a": 4.79, "c": 4.173}, "sites": [["Ca", "2e", 0, 0.5, 0.5], ["Mg", "1a", 0, 0, 0], ["As", "1c", 0.5, 0.5, 0], ["N", "1b", 0, 0, 0.5]], "relaxed_in": "r²SCAN", "starting_structure": "a calculated one from the Alexandria database"}, "values": {"sites": {"Ca": {"Vzz_1e21_V_per_m2": -8.3, "asymmetry": 0.13, "isotope": "43Ca", "quadrupole_coupling_size_MHz": 8.18, "highest_NQR_line_MHz": 1.75}, "Mg": {"Vzz_1e21_V_per_m2": -6.23, "asymmetry": 0.0, "isotope": "25Mg", "quadrupole_coupling_size_MHz": 30.0, "highest_NQR_line_MHz": 8.99}, "As": {"Vzz_1e21_V_per_m2": -11.7, "asymmetry": 0.0, "Vzz_axis": "along c", "isotope": "75As", "quadrupole_coupling_size_MHz": 87.7, "highest_NQR_line_MHz": 43.9}, "N": {"Vzz_1e21_V_per_m2": 3.54, "asymmetry": 0.0, "isotope": "14N", "quadrupole_coupling_size_MHz": 1.75, "highest_NQR_line_MHz": 1.31}}}, "ground_state": {"method": "r²SCAN", "program": "dft", "energy_above_hull_meV_per_atom": 40, "magnetic_order": "none"}, "notes_on_the_results": {"notes": ["By Löwdin's projections in the DFT code, As's p orbital along the axis of Vzz holds 1.48 electrons, and the two across it 1.44 each on average. These counts move charge from anions to cations, so they compare only between sites with like neighbours, and to about 0.03 electron. In our tests an imbalance of under 0.2 electron followed the gradient poorly.", "At Ca, Mg and N, a coarser mesh of k-points may change the gradient by up to a quarter, or by 0.04 × 10²¹ V/m² where it is small.", "The remaining notes are on the crystal's structure and ground state.", "The ground state's bands, in r²SCAN, touch or overlap only slightly, and that functional can close a real gap."]}, "run_times": {"this_property": ["r²SCAN single point with electric field gradients (5 atoms, 4,032 k-points): 78 s on 4 vCPUs (Intel Xeon).", "r²SCAN single point with electric field gradients on a coarser k-mesh as a check (5 atoms, 1,936 k-points): 21 s on 4 vCPUs (Intel Xeon).", "r²SCAN single point (5 atoms, 384 k-points): 6 s on 4 vCPUs (AMD EPYC).", "Together these used 7.0 vCPU-minutes."]}}